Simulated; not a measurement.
{"formula": "KBaB5O9", "space_group": "P2_1/c", "property": "relaxed structure and ground state", "method": {"name": "r²SCANh", "program": "dft", "in_general": "The crystal is relaxed with density functional theory in a plane-wave PAW code, using r²SCANh, a hybrid of r²SCAN with a tenth of exact exchange, with spin. DFT starts from a learned potential's guess (PET-MAD or PET-OMat) where that lies near the starting structure, and from the starting structure too where the guess goes far. A few collinear magnetic orders are tried wherever a moment survives, and the relaxation keeps the starting symmetry unless such an order lowers it. All this is at 0 K, for perfectly ordered crystals, without zero-point energy, spin–orbit coupling, a Hubbard U or long-range dispersion forces. Here r²SCAN relaxes each crystal first and searches its magnetic orders. r²SCANh then relaxes it again on a coarser k-mesh, and its energy is corrected to the usual mesh by the change that r²SCAN shows between the two. That leaves an error of about 2 meV per atom in an insulator, and up to 20 in a metal. Where both functionals give a crystal no moments and a gap of over 0.15 eV, and r²SCAN shows that the coarser mesh displaces its structure, that is corrected in the same way."}, "structure": {"cell": {"a": 6.678, "b": 14.49, "c": 8.476, "beta": 104.51}, "sites": [["K", "4e", 0.0332, 0.0854, 0.3404], ["Ba", "4e", 0.4081, 0.7275, 0.4455], ["B", "4e", 0.0456, 0.154, 0.8585], ["B", "4e", 0.0847, 0.2442, 0.6171], ["B", "4e", 0.2968, 0.5619, 0.7295], ["B", "4e", 0.3314, 0.1157, 0.7279], ["B", "4e", 0.4203, 0.5479, 0.1746], ["O", "4e", 0.0078, 0.1853, 0.0138], ["O", "4e", 0.0145, 0.7306, 0.7619], ["O", "4e", 0.0914, 0.5749, 0.6975], ["O", "4e", 0.2456, 0.1889, 0.603], ["O", "4e", 0.2593, 0.1303, 0.8721], ["O", "4e", 0.2832, 0.0256, 0.6527], ["O", "4e", 0.3615, 0.6355, 0.1502], ["O", "4e", 0.3689, 0.0262, 0.2694], ["O", "4e", 0.4373, 0.6314, 0.7282]], "relaxed_in": "r²SCANh", "starting_structure": "a measured one from the Crystallography Open Database", "before_relaxation": {"space_group": "P2_1/c", "cell": {"a": 6.668, "b": 14.511, "c": 8.419, "beta": 105.09}, "sites": [["K", "4e", 0.0321, 0.0855, 0.3367], ["Ba", "4e", 0.4094, 0.7298, 0.4426], ["B", "4e", 0.044, 0.1542, 0.8642], ["B", "4e", 0.084, 0.2439, 0.6209], ["B", "4e", 0.295, 0.5611, 0.7278], ["B", "4e", 0.335, 0.1143, 0.7321], ["B", "4e", 0.42, 0.5474, 0.1748], ["O", "4e", 0.0111, 0.1848, 0.0195], ["O", "4e", 0.0153, 0.7304, 0.7581], ["O", "4e", 0.0897, 0.5746, 0.6933], ["O", "4e", 0.2464, 0.1877, 0.6057], ["O", "4e", 0.2609, 0.1304, 0.878], ["O", "4e", 0.2828, 0.0259, 0.6571], ["O", "4e", 0.362, 0.6354, 0.1487], ["O", "4e", 0.3672, 0.0254, 0.271], ["O", "4e", 0.4356, 0.6317, 0.7207]]}}, "values": {"volume_Å3_per_atom": 12.41, "density_g_per_cm3": 3.13, "formation_energy_eV_per_atom": -2.759, "band_gap_eV": 6.49, "least_direct_gap_eV": 6.51, "magnetic_order": "none"}, "measured": ["Measured at an unlisted temperature: a = 6.668 Å, b = 14.511 Å, c = 8.419 Å and β = 105.09° (Mutailipu et al., Inorganic Chemistry, 2016; COD 4348978). The relaxed volume is 0.9% larger. In the measured cell, the relaxed fractional coordinates put every atom within 0.07 Å of its measured place."], "notes_on_the_results": {"notes": ["Relaxed KBaB₅O₉: space group P2_1/c, 64 atoms in the primitive cell, 12.41 Å³ per atom, 3.13 g/cm³", "Neighbours: K has 8 O at 2.61 to 3.09 Å [1 more O at 3.65 Å]. Ba has 8 O at 2.71 to 2.95 Å [distorted BaO₈ hexagonal bipyramid]. B1 and B4 have 4 O at 1.44 to 1.51 Å. B2, B3 and B5 have 3 O at 1.33 to 1.40 Å. O1, O2 and O4 have 2 B at 1.36 to 1.51 Å (121 to 133° apart), 1 Ba at 2.73 to 2.95 Å and 1 K at 2.76 to 3.09 Å. O3 and O8 have 2 B at 1.34 to 1.47 Å (123 to 134° apart) and 1 K at 2.61 to 2.69 Å. O5 has 2 B at 1.44 Å (120° apart) and 1 Ba at 2.75 Å. O6 has 2 B at 1.39 and 1.45 Å (124° apart) and 2 K at 2.67 and 2.89 Å. O7 has 1 B at 1.33 Å, 2 Ba at 2.71 and 2.78 Å and 1 K at 2.75 Å. O9 has 2 B at 1.38 and 1.51 Å (123° apart) and 2 Ba at 2.74 and 2.79 Å. The shortest K–B distance is 3.05 Å, Ba–B 3.23 Å, K–K 3.77 Å and K–Ba 3.90 Å.", "Formation energy: −2.759 eV per atom, from bcc K (space group Im-3m), bcc Ba (space group Im-3m), α-rhombohedral B (space group R-3m) and O₂ molecules.", "Magnetism: no moments.", "r²SCAN had relaxed the crystal to 12.46 Å³ per atom.", "Band gap (r²SCANh): 6.49 eV, indirect, from a point near k = (0.25, 0, 0.14) to Γ. At their nearest, the two edges' k-points lie 0.29 Å⁻¹ apart. The least direct gap is 6.51 eV, at Γ. On this structure r²SCAN's gap is 5.62 eV, and its least direct gap is 5.64 eV. Here k is in the reciprocal axes of the conventional cell."]}, "run_times": {"this_calculation": ["The learned potential PET-MAD, first guess at the structure, which DFT may not use (64 atoms): 30 s on 4 vCPUs (AMD EPYC).", "r²SCAN single point, 3 runs (64 atoms): from 21 s (48 k-points) to 68 s (12 k-points, spin-polarised) on 16 vCPUs, summing to 2.1 min.", "r²SCAN single point (64 atoms, 6 k-points): 13 s on 4 vCPUs (AMD EPYC).", "r²SCAN relaxation (64 atoms, 12 k-points, 7 steps): 27 s on 16 vCPUs (AMD EPYC).", "r²SCANh relaxation (64 atoms, 6 k-points, 6 steps): 51 s on 32 vCPUs (AMD EPYC).", "r²SCAN single point with band energies, 2 runs (64 atoms, 12 k-points): 16 s (bands at 15 k-points) and 68 s (bands at 47 k-points) on 16 vCPUs.", "r²SCANh single point with band energies (64 atoms, 8 k-points, bands at 1 k-point): 53 s on 32 vCPUs (AMD EPYC).", "Together these used 2.0 vCPU-hours."]}}